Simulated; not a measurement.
{"formula": "LaAuSe", "space_group": "P4/nmm", "property": "Mössbauer parameters", "of": {"nucleus": "197Au"}, "method": {"name": "r²SCAN+rVV10", "program": "dft", "known_error": "Those of linear gold(I) were 11 to 38% too small, and those of square-planar gold(III) up to 1.9 mm/s off, most of all where the measured one is near zero."}, "notes": ["Spin–orbit coupling is left out, which can move the gradients at and beside Au. In our tests it moved some heavy elements' by next to nothing, and Bi's in Bi₂Se₃ by over half.", "The line was fitted to shifts from −1.47 to +2.45 mm/s, so one outside that range may be further off."], "values": {"sites": {"Au": {"isomer_shift_mm_per_s": null, "quadrupole_splitting_mm_per_s": 3.77, "Vzz_1e21_V_per_m2": 35.5, "asymmetry": 0, "Vzz_axis": "along c"}}}, "structure": {"origin_choice": 2, "cell": {"a": 4.221, "c": 8.53}, "sites": [["La", "2c", 0.25, 0.25, 0.2801], ["Au", "2a", 0.75, 0.25, 0], ["Se", "2c", 0.25, 0.25, 0.6412]], "relaxed_in": "r²SCAN+rVV10", "starting_structure": "a calculated one from the Alexandria database"}, "ground_state": {"method": "r²SCAN+rVV10", "program": "dft", "energy_above_hull_meV_per_atom": 66, "magnetic_order": "none"}, "notes_on_the_results": {"notes": ["The parameters are for atoms at rest. Velocities are for the γ ray of 77.3 keV. The splitting has the sign of eQVzz, for the ground level's tabulated quadrupole moment Q of +547 mb (Stone, IAEA, INDC(NDS)-0833, 2021).", "At Au the isomer shift comes out as +6.38 mm/s.", "By Löwdin's projections in the DFT code, Au's d orbitals hold 9.69 electrons, and dxy + dx²−y² − (dxz + dyz)/2 − dz² is +0.03, with z along the axis of Vzz. These counts move charge from anions to cations, so they compare only between sites with like neighbours, and to about 0.03 electron. A positive imbalance makes Vzz more positive, but uneven p orbitals, which aren't counted, often outweigh it.", "The isomer shift is against a source in Pt, from the density at the nucleus by a straight line that is fitted to the measured shifts of 12 sites. It misses those by nearly a fifth of their range, so the shift isn't given as a value."]}, "run_times": {"this_property": ["r²SCAN+rVV10 single point with electric field gradients (6 atoms, 2,700 k-points): 53 s on 4 vCPUs (Intel Xeon).", "r²SCAN+rVV10 single point with electric field gradients on a coarser k-mesh as a check (6 atoms, 1,210 k-points): 16 s on 4 vCPUs (Intel Xeon).", "r²SCAN+rVV10 single point (6 atoms, 576 k-points): 28 s on 4 vCPUs (AMD EPYC).", "Together these used 6.5 vCPU-minutes."]}}